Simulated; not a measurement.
{"formula": "Ni3Au2Zn4", "space_group": "C2/m", "property": "optical response and colour of a metal", "method": {"name": "r²SCAN", "program": "dft", "known_error": "In our tests on 21 metals, its reflectance near 633 nm missed the measured one by 4 percentage points in the median, but by 19 to 28 in copper, TiN and AuAl₂, and in an earlier test by 38 in VN."}, "notes": ["The spectrum is that of independent particles, without local fields or spin–orbit coupling. The free electrons' damping isn't calculated, but taken as 0.1 eV. The transitions between bands are smeared by 0.1 eV, and their lifetimes, which would smooth peaks and dips, are left out.", "A reflectance is a flat surface's at normal incidence, and the colour is that of its mirror reflection in daylight. They and ε are means over polarisations. The film is free-standing and has that mean ε, and the sunlight is AM1.5G. The sphere is far smaller than the wavelength, and a value for a range is a mean over photon energy. The dip is the lowest clear local minimum from 390 to 750 nm, and its place is only rough.", "r²SCAN puts the filled d bands of Au too high, so any transitions from them begin too low, in a true metal by some tenths of an eV.", "The lowest plasmon is taken as the first energy at which ε₁ rises through zero with an ε₂ under 2, or under 5 if that zero is sharp."], "structure": {"cell": {"a": 8.096, "b": 3.829, "c": 7.917, "beta": 104.33}, "sites": [["Ni", "2a", 0, 0, 0], ["Ni", "4i", 0.3388, 0, 0.4397], ["Au", "4i", 0.3294, 0, 0.7766], ["Zn", "4i", 0.0142, 0, 0.3495], ["Zn", "4i", 0.3379, 0, 0.1127]], "relaxed_in": "r²SCAN", "starting_structure": "a calculated one from the Alexandria database"}, "values": {"unscreened_plasma_energy_of_free_electrons_eV": 5.6, "least_unscreened_plasma_energy_over_polarisations_eV": 4.96, "polarisation_of_plasmon_and_onset": "in the direction in which the crystal conducts best", "lowest_plasmon_eV": null, "interband_onset_eV": null, "reflectance_percent": {"450 nm": 47, "550 nm": 52, "633 nm": 59, "650 nm": 60}, "permittivity_at_633_nm": {"ε1": -6.3, "ε2": 15}, "dip_in_reflectance": {"wavelength_nm": 460, "reflectance_percent": 47}, "interband_ε2": {"0.5 eV": 62, "0.75 eV": 34, "1 eV": 35, "1.25 eV": 23, "1.5 eV": 19, "2 eV": 14, "3 eV": 13, "5 eV": 6.9}, "plasmonic_quality_−ε1/ε2_at_633_nm": 0.43, "colour_CIELAB": {"L*": 78, "a*": 3, "b*": 6, "C*": 7}, "sunlight_absorbed_by_an_opaque_piece_percent": 35, "daylight_through_a_10_nm_film_percent": 32, "width_of_hyperbolic_range_eV": 0.0, "absorption_of_a_small_sphere_in_water_um2_per_um3": {"400 to 700 nm": 19, "700 to 1350 nm": 5.0}, "mean_interband_ε2_from_800_to_2500_nm": 32}, "ground_state": {"method": "r²SCAN", "program": "dft", "energy_above_hull_meV_per_atom": 66, "magnetic_order": "none"}, "notes_on_the_results": {"notes": ["The free electrons' plasma energy is 5.60 eV (6.2 at 10° from a, 5.5 along b and 5.0 at 25° from c). The plasmon is given for light polarised in the direction in which the crystal conducts best. That polarisation's ε₁ first rises through zero at 10.41 eV, but with an ε₂ of 2.3 that is too damped to count as a plasmon. With such a loss a zero counts only if its width is under a fifth of its energy, and this one's width is more than that energy. That polarisation has no plasmon up to 24 eV.", "Up to 8 eV, the mean ε₂ of the transitions between bands has a local peak of 7.3 at 5.2 eV. For light polarised in the direction in which the crystal conducts best, the ε₂ of the transitions between bands is already over 1 at 0.3 eV, the lowest energy that is looked at, so no onset is given.", "At 633 nm, depending on the polarisation, the reflectance runs from 58 to 61%, a contrast of 3 points.", "Between 0.5 and 5 eV, a small sphere of it in water absorbs with its most prominent peak at 4.48 eV, where its cross-section for each volume is 80 μm² per μm³ and ε is −2.2 + 5.6i for the polarisation that absorbs most. The sphere's plasmon needs ε₁ near −3.5 and a small ε₂.", "From 2.54 eV to 3.25 eV, ε₁ is negative for one polarisation and positive for another, and that is the widest of several such stretches. But to count as hyperbolic it has to be larger in size than ε₂ in both, and no such range is 0.05 eV wide. Within that stretch it comes nearest at 3.04 eV, where ε is −2.9 + 15i at 5° from a and 2.3 + 12i nearly perpendicular to the ab plane."]}, "run_times": {"this_property": ["r²SCAN single point with independent-particle optics (9 atoms, 576 k-points, 288-point k-mesh for the optics, 125 bands, k·p interpolation between the k-points): 3.3 min on 4 vCPUs (AMD EPYC)."]}}